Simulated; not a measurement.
{"formula": "RbTa(AsO4)2", "space_group": "C2/m", "property": "effective masses", "method": {"name": "r²SCAN without spin–orbit coupling or phonons, as the bare bands' conductivity masses, averaged over each edge's carriers at 300 K", "program": "The DFT code and BoltzTraP2 26.3.1", "known_error": "We have no test on bands as narrow as its holes', whose masses depend strongly on the functional, and whose real carriers often hop as small polarons, while in our tests the electrons' masses of 12 semiconductors were 8% off HSE06's."}, "notes": ["A carrier's mass is the harmonic mean over directions.", "The distance to the next band is the least at one k-point, among the states within 0.1 eV of the edge.", "Spin–orbit coupling on its heavy atoms can change the masses markedly.", "Coordinates of k are in the reciprocal axes of the conventional cell.", "The remaining notes are on the crystal's structure and ground state.", "In a wide-gap oxide of Ti, V, Nb, Ta, Mo or W, the gap in r²SCAN is typically 0 to 15% below the measured edge of absorption, by our tests."], "structure": {"cell": {"a": 8.721, "b": 5.465, "c": 8.485, "beta": 94.25}, "sites": [["Rb", "2a", 0, 0, 0], ["Ta", "2c", 0, 0, 0.5], ["As", "4i", 0.365, 0, 0.7036], ["O", "4i", 0.2203, 0, 0.5569], ["O", "4i", 0.3141, 0, 0.8838], ["O", "8j", 0.025, 0.2522, 0.3365]], "relaxed_in": "r²SCAN", "starting_structure": "a calculated one, made by putting other elements into a structure from the Materials Project or the Crystallography Open Database and relaxing it with the learned potential PET-OMat"}, "values": {"electron_mass_mₑ": 1.1, "electron_masses_by_direction_mₑ": {"along b": 0.62, "along a": 0.9, "normal to the ab plane": 22}, "electron_density_of_states_mass_mₑ": 1.7, "effective_density_of_conduction_states_at_300_K_per_cm3": 5.5e+19, "conduction_bottom_at": "zone-boundary point k = (1, 0, −0.5)", "distance_to_the_next_conduction_band_eV": 0.75, "hole_mass_mₑ": 4.9, "hole_masses_by_direction_mₑ": {"at 19° from [10−1]": 2.9, "along b": 5.7, "at 17° from [101]": 11}, "hole_density_of_states_mass_mₑ": 6.8, "effective_density_of_valence_states_at_300_K_per_cm3": 4.5e+20, "valence_top_at": "zone-boundary point k = (1, 0, 0)", "distance_to_the_next_valence_band_eV": 0.03}, "ground_state": {"method": "r²SCAN", "program": "dft", "energy_above_hull_meV_per_atom": 0, "magnetic_order": "none"}, "run_times": {"this_property": ["r²SCAN single point with band energies (12 atoms, 50 k-points, bands at 78 k-points): 25 s on 4 vCPUs (Intel Xeon).", "r²SCAN single point with band energies, 4 runs (12 atoms, 50 k-points): from 7 s (bands at 256 k-points) to 10 s (bands at 320 k-points) on 16 vCPUs, summing to 34 s.", "BoltzTraP2, band interpolation and Boltzmann transport (12 atoms, 5 bands, 589 irreducible k-points): 6 s on 4 vCPUs (AMD EPYC).", "Together these used 11 vCPU-minutes."]}}